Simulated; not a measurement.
{"formula": "Mg2CrSbO6", "space_group": "P2_1/m", "property": "electronic permittivity and Born charges", "method": {"name": "HSE06 perturbation theory, with the ions held, on the structure from r²SCAN+U (U = 1 eV on Cr), in its magnetic order", "program": "dft", "known_error": "In our tests of HSE06 on 15 magnetic insulators, beside four in which it gave no value or didn't finish, the electronic permittivity was typically 6% from the measured one, and no crystal's mean error was much over 10%, except in two compounds of Eu, whose values were 20 and 51% too high."}, "notes": ["The indices and the reflectance, at normal incidence, hold well below the gap and above the vibrations, and the polarisability is by Clausius and Mossotti's relation. A single permittivity is a mean over directions, and the single index and the reflectance follow from the mean electronic permittivity. The principal indices are listed lowest first, and the birefringence is their spread.", "Tensors have x along a and y in the plane of a and b, and a Born tensor is that of the atom at its site's listed position, with a row for each direction of the field. An element's sites are numbered in the structure's order.", "The values leave out spin–orbit coupling.", "The remaining notes are on the crystal's structure and ground state.", "In our tests on oxides, the gap in r²SCAN with a U missed measured ones by 0.5 eV on average, and was about as often too wide as too narrow.", "r²SCAN+U can choose the wrong magnetic order, or give one to a crystal that really has none."], "caution": "Some of these results are doubtful; see the notes after them.", "values": {"electronic_permittivity": 3.93, "refractive_index": 1.98, "principal_refractive_indices": [1.962, 1.975, 2.012], "birefringence": 0.05, "reflectance_below_the_gap": 0.109, "electronic_polarisability_Å3_per_formula_unit": 12.0, "electronic_permittivity_tensor": [[3.86, 0, 0.02], [0, 4.05, 0], [0.02, 0, 3.89]], "born_charges_e": [{"site": "Mg1", "mean": 2.19, "tensor": [[2.19, 0, -0.04], [0, 2.25, 0], [-0.17, 0, 2.14]]}, {"site": "Mg2", "mean": 2.2, "tensor": [[2.14, 0, 0.02], [0, 2.23, 0], [0.21, 0, 2.24]]}, {"site": "Cr", "mean": 3.38, "tensor": [[3.26, 0.45, 0.32], [-0.46, 3.47, -0.39], [-0.34, -0.09, 3.4]]}, {"site": "Sb", "mean": 4.92, "tensor": [[4.82, -0.46, -0.38], [0.61, 5.06, -0.22], [0.45, 0.1, 4.88]]}, {"site": "O1", "mean": -2.21, "tensor": [[-1.83, 0, 0], [0, -3.14, 0], [-0.17, 0, -1.65]]}, {"site": "O2", "mean": -2.12, "tensor": [[-1.64, 0, -0.05], [0, -3.28, 0], [0.07, 0, -1.46]]}, {"site": "O3", "mean": -2.08, "tensor": [[-2.16, -0.05, -0.59], [-0.04, -1.63, -0.12], [-0.65, -0.18, -2.44]]}, {"site": "O4", "mean": -2.11, "tensor": [[-2.31, -0.05, 0.65], [-0.09, -1.67, -0.02], [0.62, -0.04, -2.34]]}]}, "structure": {"cell": {"a": 5.098, "b": 7.53, "c": 5.301, "beta": 90.35}, "sites": [["Mg", "2e", 0.0186, 0.25, 0.5722], ["Mg", "2e", 0.5006, 0.25, 0.0398], ["Cr", "2a", 0, 0, 0], ["Sb", "2d", 0.5, 0, 0.5], ["O", "2e", 0.6373, 0.25, 0.4308], ["O", "2e", 0.8746, 0.25, 0.9313], ["O", "4f", 0.1829, 0.0696, 0.3184], ["O", "4f", 0.3226, 0.0695, 0.8105]], "relaxed_in": "r²SCAN+U (U = 1 eV on Cr)", "starting_structure": "a calculated one from the Alexandria database"}, "ground_state": {"method": "r²SCAN+U", "program": "dft", "energy_above_hull_meV_per_atom": 92, "magnetic_order": "ferromagnetic", "kind_of_order_is_decided_in_this_method": false}, "notes_on_the_results": {"notes": ["The structure's stability wasn't tested in HSE06. In r²SCAN+U a vibration at Γ is imaginary, at 105i cm⁻¹.", "The remaining notes are on the crystal's structure and ground state.", "The magnetic order is undecided, since the lowest states are too close to rank with confidence."]}, "run_times": {"this_property": ["HSE06 single point (20 atoms, 24 k-points, spin-polarised): 36 s on 16 vCPUs (Intel Xeon).", "HSE06 DFPT permittivity and Born charges with their ground state (20 atoms, 24 k-points, further k-points of its own for the field's response, spin-polarised): 14 min on 16 vCPUs (Intel Xeon).", "Together these used 3.8 vCPU-hours."]}}